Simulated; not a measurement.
{"formula": "Sc2In4O9", "space_group": "P-3c1", "property": "point defect", "of": {"defect": "Tb on In's site", "site": ["In", "4d", "1/3", "2/3", 0.3096]}, "method": {"name": "r²SCAN supercell at one k-point, searched from several starting structures in PBEsol, corrected for its size, and set against HSE06's band edges, with the 4f electrons of Tb held in the core, as many as Tb³⁺ has", "program": "VASP 6.6.1, with our DFT code for the band edges and the permittivity, and pydefect 0.10.1 for the correction", "known_error": "This sort of defect wasn't checked systematically, but donors' levels deeper than 0.1 eV were 0.4 eV from measured ones on average, and anion vacancies' 0.6 eV; any level at which the 4f shell of Tb gains or loses an electron is missing, and so is any charge that needs one; formation energies were 0.5 eV off for Schottky and Frenkel pairs, nearly all in halides, and a like calculation of neutral oxygen vacancies was 0.8 eV off."}, "notes": ["The 4f electrons of Tb are held in the core, so any band edge, level or trapping that they would bring is left out.", "O₂ is taken as no richer than at 1000 K and 1 bar, and all else is at 0 K.", "An electron that might trap itself beside it wasn't sought. Only the nearest neighbours are listed, so longer bonds may be left out. HSE06 often makes so wide a gap too narrow, by a few tenths of an eV or, in the widest, by over 2 eV, so levels may lie further from one edge or both than is given, and one just inside the true gap may be missed. The edges' error also passes into the formation energies of charged states, and of those with a shallow or localised carrier.", "The remaining notes are on the crystal's structure and ground state.", "The gap in r²SCAN is typically 20 to 30% too narrow, by our tests."], "caution": "Some of these results are doubtful; see the notes after them.", "structure": {"cell": {"a": 5.441, "c": 14.524}, "sites": [["Sc", "4c", 0, 0, 0.1448], ["In", "4d", "1/3", "2/3", 0.0233], ["In", "4d", "1/3", "2/3", 0.3096], ["O", "6f", 0.2903, 0, 0.25], ["O", "12g", 0.0359, 0.3604, 0.9161]], "relaxed_in": "r²SCAN", "starting_structure": "a calculated one from the Alexandria database"}, "values": {"host_band_gap_eV": 4.01, "stable_charges": [0], "transition_levels": [], "formation_energy_with_fermi_level_at_valence_band_top_eV": {"0": 0.18}, "formation_energy_with_fermi_level_in_mid_gap_eV": 0.18, "growth_for_these_energies": {"favours_the_defect": "most", "chemical_potentials_from_elements_at_0_K_eV": {"Tb": -5.08, "In": 0.0}, "in_equilibrium_with": ["the phases into which the crystal would decompose, in its place", "solid In₂O₃ from the Materials Project", "solid Sc₂O₃ from the Materials Project", "solid Tb₃ScO₆ (structure by analogy)"]}}, "ground_state": {"method": "r²SCAN", "program": "our DFT code", "energy_above_hull_meV_per_atom": 41, "magnetic_order": "none"}, "notes_on_the_results": {"notes": ["Charges from +2 to −2 were calculated, in a supercell of 120 atoms whose images lie 10.9 Å apart. There, at one mean-value k-point, away from Γ, VASP relaxed 18 defect structures with PBEsol, and then, with r²SCAN, the best at each charge that the defect held. A relaxation stops, often at its first step in the second functional, once it is predicted to gain under 4 meV more in the first or 8 meV in the second, and that gain is counted. One that runs out of steps may have up to 50 meV left. The size correction (after Kumagai and Oba) uses a static permittivity of 13.3 to 15.8 by axis. Of two sites it is on the one that is lowest at a charge of 0, by 0.07 eV in PBEsol. Its other charges were started only there, and on another site its levels may differ.", "Aligned by the mean electrostatic potential, HSE06's valence-band top lies 0.71 eV below r²SCAN's, and its conduction-band bottom 0.23 eV above r²SCAN's, whose gap is 3.07 eV with the supercell's settings. Unless it is said below, a deep level stays put while those edges move, so its depth changes by that edge's shift.", "At a charge of 0, it has 6 O at 2.20 to 2.35 Å, where In had 6 O at 2.13 to 2.26 Å. At a charge of +1 the defect has the localised hole. It is shared by two O, which close from 2.66 to 2.45 Å and hold 38% and 33% of its orbital.", "The competing phases have Tb only as trivalent, so a real phase with another valence could raise the defect's least cost. These energies put the crystal 41 meV per atom above its competing phases of other formulas, so it is taken as level with them, which narrows the chemical potentials' range or fixes them.", "The following capture's numbers are only for information, and aren't settled, since the energy of one of its two charges isn't. At a charge of +1 the defect can capture an electron from the conduction-band bottom, which frees 3.62 eV. The atoms then move, by 1.9 amu^½ Å in mass-weighted distance, and give 0.89 eV to phonons, so the emission peaks at 2.73 eV. Of that relaxation, 0.25 eV is the correction for the cell's size, mostly for the ions' polarisation beyond it. The motion and its forces are only those within the cell. By the forces that set off that motion, the phonons' mean energy is 59 meV, and so the Huang–Rhys factor is 15. That makes the band 0.54 eV wide at half its height in the cold, and 0.60 eV at 300 K. The two states' parabolas cross 2.1 eV up, which is the classical barrier to capture without light. Any error in HSE06's gap passes into these energies.", "A hole traps itself beside it by 0.39 eV, and in the perfect crystal by 0.29 eV, so the defect hardly binds it, and the energy and levels at a charge of +1 aren't counted.", "These numbers aren't settled, and are only for information. With the Fermi level at the valence-band top, the formation energy came out at 0.86 eV at a charge of +2 and −0.21 eV at +1. A localised carrier's energy is from an orbital of the distorted cell without it, and moves with its band edge from r²SCAN to HSE06. Counted from the valence-band top, the runs put the level (+1/0) at 0.39 eV."]}, "run_times": {"this_property": ["Our DFT code, r²SCAN single point (30 atoms, 36 k-points): 14 s on 4 vCPUs (Intel Xeon).", "Our DFT code, HSE06 single point with band energies (30 atoms, 36 k-points, bands at 2 k-points): 3.5 min on 16 vCPUs (Intel Xeon).", "Our DFT code, r²SCAN single point with band energies (30 atoms, 54 k-points, bands at 4 k-points): 11 s on 4 vCPUs (Intel Xeon 6975P-C).", "Our DFT code, r²SCAN DFPT Γ-point phonons, permittivity and Born charges with their ground state (30 atoms, 36 k-points, further k-points of its own for the field's response): 2.0 min on 16 vCPUs (Intel Xeon).", "pydefect, finite-size charge corrections, 19 runs: 2 to 4 s each on 4 vCPUs (AMD EPYC), summing to 47 s.", "Its runs, timed or not, include those on the perfect crystal, and any on an element, but not those behind its hull of competing phases."]}}